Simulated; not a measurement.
{"formula": "Rb(O2)4F6", "space_group": "P-1", "property": "magnetic ground state among collinear orders", "method": {"name": "r²SCAN+rVV10", "program": "dft", "known_error": "On insulators without a U in our tests, it told rightly whether a magnet has a net moment or is an antiferromagnet in 124 of 135, missed measured ordered moments by 0.4 μB on average, and gave an order to 9 of 22 that really have none. Its competing phases and elements may have used any of our builds. Put on one zero, their energies agreed within 0.13 meV per atom in nine of ten, but about one magnetic run in fifty ended in another state."}, "notes": ["The moments are spins alone, and a site's is that within a sphere whose radius is about 0.4 of its atom's shortest bond.", "A label such as O1 counts that element's sites, in the structure's order.", "Where the moments lie on non-metals, the gap in r²SCAN+rVV10 can be far narrower than a hybrid functional's."], "caution": "Some of these results are doubtful; see the notes after them.", "structure": {"cell": {"a": 5.139, "b": 5.466, "c": 7.891, "alpha": 80.43, "beta": 76.89, "gamma": 84.73}, "sites": [["Rb", "1a", 0, 0, 0], ["O", "2i", 0.0002, 0.746, 0.5779], ["O", "2i", 0.2325, 0.759, 0.5445], ["O", "2i", 0.4583, 0.5186, 0.2485], ["O", "2i", 0.4602, 0.3207, 0.863], ["F", "2i", 0.1235, 0.2404, 0.6105], ["F", "2i", 0.0794, 0.4663, 0.102], ["F", "2i", 0.4281, 0.9726, 0.1941]], "relaxed_in": "r²SCAN+rVV10", "starting_structure": "a calculated one from the Alexandria database"}, "values": {"magnetic_order": "antiferromagnetic", "kind_of_order_is_decided_in_this_method": true, "net_moment_μB_per_formula_unit": 0.0, "site_moments_μB": {"O1": [0.28, -0.28], "O2": [0.37, -0.37], "O3": [0.37, -0.37], "O4": [0.27, -0.27], "F1": [0.17, -0.17], "F2": [0.47, -0.47], "F3": [0.17, -0.17]}, "list_of_orders": [{"order": "the ground state's order (spins opposed in all of the F2–O3 pairs at 2.54 Å, all of the F2–O1 pairs at 2.56 Å and none of the F2–O4 pairs at 2.56 Å)", "energy_meV_per_magnetic_atom": -10.0}, {"order": "spins opposed in all of the F2–O3 pairs at 2.54 Å, none of the F2–O1 pairs at 2.56 Å and all of the F2–O4 pairs at 2.56 Å", "energy_meV_per_magnetic_atom": -9.1}, {"order": "spins opposed in all of the F2–O3 pairs at 2.54 Å, all of the F2–O1 pairs at 2.56 Å and all of the F2–O4 pairs at 2.56 Å", "energy_meV_per_magnetic_atom": -6.9}, {"order": "parallel spins", "energy_meV_per_magnetic_atom": 0}]}, "ground_state": {"method": "r²SCAN+rVV10", "program": "dft", "energy_above_hull_meV_per_atom": 22}, "notes_on_the_results": {"notes": ["By their coarse meshes of k-points, the list's energies can be several meV off.", "Spins are parallel out to 1.93 Å, and opposed in all of the F2–O3 pairs at 2.54 Å and in all of the F2–O1 pairs at 2.56 Å. That leaves out the F atoms with smaller moments.", "This is the lowest state found from 65 collinear starts. The list's distances and energies, per magnetic atom, are from rougher runs with fewer k-points, on one structure close to the final one. With the two compared states relaxed and with the full k-points, this state lies 2.0 meV per magnetic atom below the state that parallel spins led to. Some spins of a parallel start turned over by themselves, so there is no relaxed parallel state to compare with. The list leaves out further states, from −6.5 up. The atoms that count as magnetic here are all of the O and 1/3 of the F."]}}